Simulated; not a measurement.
{"formula": "Ga2TiF8", "space_group": "C2/m", "property": "spin–orbit splittings at the band edges", "method": {"name": "r²SCAN with spin–orbit coupling", "program": "dft", "known_error": "In our tests on 11 semiconductors with no atom heavier than tellurium, r²SCAN's split-off energies were typically 5% under the measured ones (in Carrier and Wei, arXiv:cond-mat/0403409), while its gaps are usually too narrow, and its spin splittings have had only one test against measurement (Sakano et al., arXiv:1205.3005)."}, "notes": ["The bands, and so the gap, were made self-consistent with spin–orbit coupling, with no atom moved.", "The crystal has an inversion, which with time reversal keeps every level twofold, so no band's spins are split.", "Coordinates of k are in the reciprocal axes of the conventional cell.", "The remaining notes are on the crystal's structure and ground state.", "In our tests on five chlorides and bromides, the gap in r²SCAN with a U was up to 1.5 eV too narrow. We have tested no fluoride, whose gap may be several eV too narrow."], "structure": {"cell": {"a": 8.358, "b": 6.844, "c": 5.111, "beta": 92.55}, "sites": [["Ga", "4i", 0.4448, 0, 0.7793], ["Ti", "2a", 0, 0, 0], ["F", "4i", 0.2053, 0, 0.8646], ["F", "4i", 0.3609, 0, 0.4353], ["F", "8j", 0.0649, 0.1973, 0.2379]], "relaxed_in": "r²SCAN+U (U = 1.4 eV on Ti)", "starting_structure": "a calculated one from the Alexandria database"}, "values": {"r²SCAN_gap_without_the_coupling_eV": 2.24, "r²SCAN_gap_with_the_coupling_eV": 2.24, "valence_top_at": "zone-boundary point k = (0.5, 0.5, −0.5)", "conduction_bottom_at": "zone-boundary point k = (0.5, 0.5, −0.5)", "valence_spin_splitting_meV": 0, "valence_spin_splitting_coefficient_α_eV_Å": 0, "conduction_spin_splitting_meV": 0, "conduction_spin_splitting_coefficient_α_eV_Å": 0}, "ground_state": {"method": "r²SCAN+U", "program": "dft", "energy_above_hull_meV_per_atom": 91, "magnetic_order": "none"}, "notes_on_the_results": {"notes": ["Without the coupling, the conduction edge at the zone-boundary point k = (0.5, 0.5, −0.5) has three levels within 174 meV. With it, the second pair of levels there lies 95 meV higher than the first, and the third 179 meV higher. The closest fit to one threefold level has a split-off energy of 38 meV. That doesn't count as a value, since unrelated levels can fit so small an energy by chance.", "Without the coupling, the valence edge isn't a threefold level that lies clear of the other bands, so it gets no split-off energy."]}, "run_times": {"this_property": ["r²SCAN single point, 2 runs (11 atoms): 6 s (72 k-points) and 18 s (288 k-points) on 4 vCPUs (AMD EPYC).", "r²SCAN single point with band energies (11 atoms, 72 k-points, bands at 129 k-points): 8 s on 16 vCPUs (AMD EPYC).", "r²SCAN single point with band energies (11 atoms, 72 k-points, bands at 24 k-points): 8 s on 4 vCPUs (AMD EPYC).", "r²SCAN+SOC single point with band energies (11 atoms, 72 k-points, with a search for the band edges over many further k-points): 9 s on 16 vCPUs (AMD EPYC).", "Together these used 6.7 vCPU-minutes."]}}